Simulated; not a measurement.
{"material": "amorphous B₀.₈Hf₀.₂O₁.₃₇N₀.₁₅ on monolayer WSe₂", "family": "amorphous insulators on monolayer channels", "design": {"channel": "WSe2", "host": "B", "guest": "Hf", "share": 0.2, "nitrogen": 0.1}, "what": "one periodic stack of amorphous B₀.₈Hf₀.₂O₁.₃₇N₀.₁₅ and monolayer WSe₂, with two interfaces", "formula": "Hf12W12B48H8N10O85Se24", "method": "A stack is periodic, with one perfect trigonal prismatic sheet of 12 formula units between the two faces of a film of the insulator. The film was melted and quenched alone by the learned potential PET-MAD, with every mass set to 25 u, and four hydrogens on each face, which extra anions balance (two H₂O in an oxide). Restraints kept it within 21 Å, the anions apart, and each hydrogen on an anion near its face. That potential, with D3's dispersion, laid the sheet on the film and set the stack's height. Then r²SCAN+rVV10 relaxed its atoms for up to about eight steps at Γ, and r²SCAN at one other k-point lined up the sheet and the film's middle by the potentials at their atoms. The insulator's edges are medians over 6 cells of the glass alone, which PET-MAD quenched and r²SCAN relaxed. They are from PBE0 with 1/ε∞ of exact exchange, in one snapshot of PET-MAD's zero-point and 300 K vibrations. The sheet is cut from the 2H crystal, as r²SCAN+rVV10 relaxes that. Its edges are the free sheet's in HSE06, each moved as spin–orbit coupling moves r²SCAN's. The code is our DFT code, but for the crystal, the spin–orbit shifts and the glass's ε∞, which are VASP's.", "check_against_measurements": {"summary": "This method failed its check, against 20 barriers for holes by photoemission on MoS₂ and WS₂ of one or more layers. A change of insulator was 1.31 eV off (root mean square), where 0.5 was allowed and predicting no change gives 1.28. The values were 1.0 eV off, and the worst, one each of TiO₂ and ZnO, 2.5 eV. Three changes of channel on silica were 0.95 eV off, against 0.57. Six conduction edges by internal photoemission were from 0.4 eV too low to 1.4 eV too high. These figures are from before hydrogen was tethered to the anions in the melt. The channel's gap, which the barrier for electrons subtracts, is unchecked, as are the density, the permittivity and the bonds.", "properties": {}}, "caveats": ["The barriers rest on the dipoles of the film's faces, which the potential and the assumed amount of hydrogen set, and the standard errors leave that out. The potential feels no long-range field, and nothing keeps a film unpolarised. So a stack's barriers are for the film's middle, between faces whose own can differ by 2 eV. An insulator that is grown on a sheet may meet it quite differently, and its screening of the sheet's gap isn't included.", "A stack has a gap if r²SCAN gives it over 0.3 eV at its one k-point. The others are averaged in, and the mean is unsound if they are the majority.", "By our own rule, a cell is partly crystallised if its cations' strongest Bragg peak is over half a perfect crystal's. Glassy ones have 0.15 to 0.4 of it, and some lie between.", "The hybrid's gaps of these glasses can miss those of real films by about 2 eV either way. Silica's is 9.9 eV against a measured 8.9 (Afanas'ev and Stesmans, 2000).", "The quick quench leaves defects in some films, such as molecules of water, or silicon with under four anions."], "this_stack": {"electron_barrier_ev": 1.787, "hole_barrier_ev": 4.436, "r2scan_gap_at_one_k_point_ev": 2.284}, "mean_of_all_stacks": {"electron_barrier_ev": 2.152, "hole_barrier_ev": 4.079, "percent_with_a_gap": 100.0}, "partly_crystallised": false, "strongest_bragg_peak_of_the_cations": 0.134, "closest_pair_across_without_hydrogen": {"atoms": "Se–O", "angstrom": 3.04}, "hydrogens_on_no_anion": 0, "oxygens_with_two_or_more_hydrogens": 0, "quench_ps": 14.4, "structure_from_learned_potential": {"lattice_angstrom": [[11.424, 0.0, 0.0], [-5.712, 9.894, 0.0], [0.0, 0.0, 28.648]], "sites_fractional": [["W", 0.1844, 0.6619, 0.0561], ["Se", 0.8516, 0.3281, 0.9986], ["Se", 0.8529, 0.3299, 0.115], ["W", 0.3508, 0.9946, 0.0567], ["Se", 0.018, 0.6621, 0.9981], ["Se", 0.0185, 0.6626, 0.1144], ["W", 0.1845, 0.1614, 0.0561], ["Se", 0.8529, 0.8296, 0.9974], ["Se", 0.8507, 0.8273, 0.114], ["W", 0.3507, 0.4943, 0.0549], ["Se", 0.0181, 0.1614, 0.9982], ["Se", 0.0185, 0.1619, 0.1143], ["W", 0.5184, 0.8291, 0.0557], ["Se", 0.1835, 0.4949, 0.9979], ["Se", 0.1861, 0.4958, 0.1139], ["W", 0.5191, 0.3289, 0.0562], ["Se", 0.1854, 0.9951, 0.998], ["Se", 0.1843, 0.9953, 0.1145], ["W", 0.6864, 0.6618, 0.0549], ["Se", 0.3518, 0.3268, 0.9976], ["Se", 0.3518, 0.3296, 0.1134], ["W", 0.8518, 0.9949, 0.0563], ["Se", 0.5187, 0.6626, 0.9971], ["Se", 0.5182, 0.6605, 0.1117], ["W", 0.6869, 0.1618, 0.0573], ["Se", 0.3511, 0.8292, 0.9981], ["Se", 0.3518, 0.8279, 0.1143], ["W", 0.8521, 0.4956, 0.0564], ["Se", 0.5207, 0.1608, 0.0], ["Se", 0.5182, 0.1621, 0.1147], ["W", 0.0181, 0.8286, 0.0561], ["Se", 0.6857, 0.4939, 0.9976], ["Se", 0.6849, 0.496, 0.114], ["W", 0.0183, 0.3285, 0.0564], ["Se", 0.6862, 0.9962, 0.9985], ["Se", 0.6843, 0.9932, 0.1147], ["Hf", 0.6885, 0.6872, 0.329], ["O", 0.228, 0.1154, 0.3574], ["O", 0.9248, 0.7266, 0.8098], ["B", 0.8765, 0.3888, 0.5159], ["B", 0.4803, 0.7002, 0.3866], ["O", 0.9272, 0.808, 0.3352], ["O", 0.4428, 0.9303, 0.4448], ["O", 0.8761, 0.2559, 0.3777], ["B", 0.9296, 0.3388, 0.6256], ["O", 0.0427, 0.4874, 0.3716], ["O", 0.2294, 0.8435, 0.813], ["O", 0.4401, 0.2896, 0.3865], ["O", 0.4386, 0.1623, 0.9043], ["O", 0.6852, 0.3811, 0.6631], ["N", 0.0737, 0.8241, 0.7211], ["O", 0.8549, 0.2143, 0.648], ["B", 0.8999, 0.7688, 0.8537], ["B", 0.7618, 0.0939, 0.6236], ["O", 0.567, 0.5981, 0.2757], ["B", 0.9377, 0.8105, 0.7123], ["O", 0.8066, 0.6582, 0.8789], ["O", 0.3457, 0.6254, 0.378], ["B", 0.1043, 0.2953, 0.5936], ["B", 0.311, 0.8592, 0.4304], ["B", 0.0047, 0.5734, 0.3924], ["O", 0.4279, 0.0444, 0.8278], ["O", 0.7762, 0.0882, 0.2892], ["O", 0.2303, 0.9081, 0.3129], ["O", 0.7762, 0.0468, 0.8375], ["O", 0.4127, 0.663, 0.7367], ["O", 0.4597, 0.2685, 0.7458], ["B", 0.3175, 0.9416, 0.3516], ["O", 0.8473, 0.4933, 0.5213], ["O", 0.0261, 0.3759, 0.2874], ["O", 0.2003, 0.9049, 0.5698], ["O", 0.0762, 0.2242, 0.244], ["Hf", 0.6404, 0.2998, 0.725], ["B", 0.5738, 0.1396, 0.3627], ["B", 0.1775, 0.3454, 0.4114], ["O", 0.875, 0.4172, 0.6154], ["N", 0.9601, 0.9045, 0.8672], ["O", 0.6617, 0.0978, 0.8949], ["O", 0.0143, 0.6745, 0.3642], ["O", 0.8905, 0.9478, 0.4731], ["B", 0.3635, 0.1654, 0.3662], ["O", 0.9505, 0.7893, 0.4988], ["O", 0.7813, 0.3367, 0.2412], ["O", 0.4239, 0.4531, 0.5286], ["B", 0.9841, 0.0098, 0.844], ["O", 0.6943, 0.4415, 0.5856], ["O", 0.3166, 0.8027, 0.6051], ["O", 0.5737, 0.3786, 0.8448], ["B", 0.124, 0.9238, 0.2341], ["B", 0.9405, 0.9003, 0.5073], ["B", 0.7514, 0.4109, 0.6225], ["O", 0.0197, 0.1569, 0.5934], ["B", 0.8352, 0.0296, 0.473], ["N", 0.2596, 0.215, 0.8348], ["O", 0.9592, 0.5259, 0.8155], ["O", 0.1905, 0.6331, 0.7478], ["B", 0.7806, 0.1128, 0.8777], ["B", 0.1528, 0.2089, 0.8078], ["O", 0.8414, 0.3463, 0.734], ["B", 0.2734, 0.5855, 0.7344], ["O", 0.5042, 0.4152, 0.4545], ["B", 0.1593, 0.1718, 0.2344], ["B", 0.7786, 0.14, 0.4017], ["O", 0.4336, 0.897, 0.6757], ["O", 0.2908, 0.2495, 0.2218], ["O", 0.6555, 0.2431, 0.3347], ["B", 0.408, 0.3496, 0.4214], ["B", 0.0161, 0.3546, 0.3906], ["Hf", 0.0752, 0.9948, 0.3182], ["O", 0.0094, 0.4343, 0.5081], ["B", 0.9079, 0.6817, 0.3477], ["N", 0.1274, 0.8116, 0.2382], ["O", 0.6529, 0.5166, 0.5146], ["O", 0.7893, 0.3857, 0.881], ["O", 0.3937, 0.9315, 0.7533], ["Hf", 0.039, 0.6825, 0.4919], ["O", 0.5755, 0.109, 0.7099], ["Hf", 0.2189, 0.5462, 0.3242], ["O", 0.826, 0.0804, 0.4314], ["B", 0.7607, 0.1389, 0.5374], ["B", 0.521, 0.4607, 0.4992], ["B", 0.8176, 0.0039, 0.307], ["B", 0.0498, 0.0568, 0.5828], ["Hf", 0.9658, 0.3887, 0.864], ["O", 0.9664, 0.5597, 0.4366], ["N", 0.4234, 0.0813, 0.3588], ["O", 0.916, 0.2738, 0.8027], ["O", 0.7804, 0.5797, 0.3424], ["B", 0.3516, 0.9383, 0.7964], ["O", 0.2057, 0.3054, 0.7718], ["B", 0.5025, 0.6599, 0.2586], ["O", 0.0742, 0.225, 0.7018], ["O", 0.2167, 0.4585, 0.715], ["B", 0.4976, 0.621, 0.7541], ["N", 0.0108, 0.1187, 0.8164], ["B", 0.1161, 0.3434, 0.2675], ["O", 0.7127, 0.1094, 0.582], ["O", 0.148, 0.6862, 0.547], ["N", 0.1069, 0.0293, 0.2444], ["B", 0.4724, 0.984, 0.7139], ["O", 0.7323, 0.8688, 0.3081], ["B", 0.1962, 0.9677, 0.609], ["B", 0.8232, 0.2957, 0.7766], ["O", 0.9016, 0.2131, 0.8956], ["O", 0.2053, 0.81, 0.4593], ["O", 0.0554, 0.3763, 0.6086], ["O", 0.131, 0.3439, 0.366], ["O", 0.1489, 0.5053, 0.8827], ["O", 0.7879, 0.0519, 0.5143], ["N", 0.2502, 0.9388, 0.6522], ["O", 0.2485, 0.4359, 0.275], ["O", 0.6982, 0.2643, 0.7975], ["O", 0.509, 0.701, 0.2138], ["O", 0.8263, 0.0688, 0.7573], ["Hf", 0.7774, 0.5193, 0.8323], ["O", 0.1973, 0.6886, 0.2928], ["O", 0.9253, 0.9153, 0.6993], ["N", 0.0753, 0.3539, 0.4382], ["Hf", 0.6018, 0.2145, 0.8654], ["N", 0.6345, 0.0797, 0.3933], ["O", 0.4261, 0.6946, 0.2881], ["B", 0.7272, 0.4817, 0.541], ["B", 0.1606, 0.3278, 0.7287], ["O", 0.5631, 0.6469, 0.38], ["O", 0.4608, 0.5397, 0.7919], ["O", 0.6226, 0.6634, 0.733], ["B", 0.2221, 0.7936, 0.5729], ["B", 0.7108, 0.6171, 0.7388], ["B", 0.5403, 0.945, 0.4131], ["O", 0.548, 0.8359, 0.3992], ["O", 0.778, 0.2576, 0.5181], ["O", 0.6859, 0.5043, 0.7651], ["O", 0.2218, 0.4482, 0.5044], ["Hf", 0.8903, 0.0676, 0.696], ["O", 0.2319, 0.3473, 0.5758], ["O", 0.8356, 0.6803, 0.7179], ["O", 0.7417, 0.9844, 0.6463], ["B", 0.1833, 0.795, 0.2807], ["O", 0.1416, 0.0485, 0.6119], ["Hf", 0.4303, 0.3551, 0.7986], ["Hf", 0.0805, 0.699, 0.7783], ["O", 0.2875, 0.8408, 0.3823], ["O", 0.948, 0.058, 0.3242], ["B", 0.2915, 0.4172, 0.5356], ["B", 0.3406, 0.8783, 0.6441], ["B", 0.8775, 0.116, 0.8025], ["O", 0.2847, 0.3395, 0.4265], ["B", 0.099, 0.4077, 0.4839], ["B", 0.1667, 0.8891, 0.6892], ["O", 0.9836, 0.9662, 0.5493], ["Hf", 0.8166, 0.2716, 0.2986], ["H", 0.4001, 0.7512, 0.2712], ["H", 0.5656, 0.6812, 0.1943], ["H", 0.3211, 0.3444, 0.2265], ["H", 0.8316, 0.3891, 0.2148], ["H", 0.4097, 0.2255, 0.9123], ["H", 0.2417, 0.5547, 0.8915], ["H", 0.2384, 0.1529, 0.8624], ["H", 0.3677, 0.0335, 0.8539]]}, "structure_after_r2scan": {"lattice_angstrom": [[11.424, 0.0, 0.0], [-5.712, 9.894, 0.0], [0.0, 0.0, 28.648]], "sites_fractional": [["W", 0.2653, 0.6792, 0.0525], ["Se", 0.9318, 0.3462, 0.9939], ["Se", 0.9321, 0.3449, 0.1106], ["W", 0.4315, 0.0117, 0.0525], ["Se", 0.0982, 0.6789, 0.9943], ["Se", 0.0985, 0.678, 0.1111], ["W", 0.2645, 0.178, 0.0526], ["Se", 0.932, 0.8443, 0.9938], ["Se", 0.9313, 0.8453, 0.1111], ["W", 0.432, 0.5115, 0.0523], ["Se", 0.098, 0.1776, 0.9937], ["Se", 0.0967, 0.1775, 0.1102], ["W", 0.5981, 0.8458, 0.0522], ["Se", 0.2661, 0.5127, 0.9945], ["Se", 0.2645, 0.511, 0.1105], ["W", 0.5992, 0.3456, 0.0525], ["Se", 0.2629, 0.0097, 0.9948], ["Se", 0.2649, 0.012, 0.1112], ["W", 0.7663, 0.6784, 0.0523], ["Se", 0.4318, 0.345, 0.9943], ["Se", 0.432, 0.345, 0.1106], ["W", 0.9308, 0.0106, 0.052], ["Se", 0.5993, 0.6788, 0.994], ["Se", 0.5994, 0.6787, 0.1098], ["W", 0.7659, 0.1782, 0.0523], ["Se", 0.4314, 0.8457, 0.9938], ["Se", 0.4317, 0.8456, 0.1108], ["W", 0.9318, 0.512, 0.0526], ["Se", 0.5997, 0.1788, 0.9947], ["Se", 0.5992, 0.1786, 0.1107], ["W", 0.0974, 0.8445, 0.053], ["Se", 0.7655, 0.5121, 0.994], ["Se", 0.7654, 0.5116, 0.111], ["W", 0.0981, 0.3447, 0.052], ["Se", 0.7647, 0.0111, 0.9937], ["Se", 0.765, 0.0114, 0.1107], ["Hf", 0.6738, 0.6896, 0.3193], ["O", 0.2106, 0.118, 0.3561], ["O", 0.9045, 0.7123, 0.812], ["B", 0.8596, 0.3976, 0.5166], ["B", 0.47, 0.7004, 0.382], ["O", 0.9062, 0.8082, 0.3316], ["O", 0.4311, 0.9172, 0.4459], ["O", 0.8586, 0.2602, 0.3805], ["B", 0.9078, 0.3328, 0.6256], ["O", 0.0253, 0.4931, 0.3745], ["O", 0.2091, 0.838, 0.8152], ["O", 0.4184, 0.2869, 0.3902], ["O", 0.4247, 0.1489, 0.9078], ["O", 0.6652, 0.3677, 0.6642], ["N", 0.0573, 0.8162, 0.725], ["O", 0.8341, 0.2114, 0.6495], ["B", 0.8729, 0.756, 0.8546], ["B", 0.7466, 0.0915, 0.6231], ["O", 0.5481, 0.6046, 0.2668], ["B", 0.9241, 0.8043, 0.7138], ["O", 0.7796, 0.6449, 0.8798], ["O", 0.3336, 0.6242, 0.3771], ["B", 0.0785, 0.2786, 0.5967], ["B", 0.299, 0.8518, 0.4325], ["B", 0.984, 0.5792, 0.3933], ["O", 0.4067, 0.0448, 0.8261], ["O", 0.7612, 0.0966, 0.2929], ["O", 0.2133, 0.9093, 0.3169], ["O", 0.7561, 0.0323, 0.8291], ["O", 0.3999, 0.6599, 0.7431], ["O", 0.4459, 0.2643, 0.7479], ["B", 0.3, 0.9401, 0.3553], ["O", 0.8255, 0.4978, 0.5233], ["O", 0.0058, 0.3789, 0.2899], ["O", 0.2037, 0.9101, 0.573], ["O", 0.0528, 0.2316, 0.2417], ["Hf", 0.6274, 0.2974, 0.7284], ["B", 0.555, 0.1389, 0.3665], ["B", 0.1558, 0.3448, 0.4143], ["O", 0.8551, 0.4126, 0.615], ["N", 0.9288, 0.892, 0.8666], ["O", 0.6334, 0.067, 0.8881], ["O", 0.99, 0.6749, 0.3633], ["O", 0.8924, 0.9581, 0.4738], ["B", 0.3431, 0.1643, 0.368], ["O", 0.9526, 0.8028, 0.5048], ["O", 0.7535, 0.3287, 0.2436], ["O", 0.3965, 0.4427, 0.5311], ["B", 0.958, 0.9951, 0.8408], ["O", 0.6691, 0.4311, 0.587], ["O", 0.3135, 0.8004, 0.6072], ["O", 0.5549, 0.3641, 0.8466], ["B", 0.0979, 0.9287, 0.2348], ["B", 0.9461, 0.9171, 0.509], ["B", 0.7293, 0.4012, 0.6235], ["O", 0.0042, 0.1424, 0.6081], ["B", 0.8346, 0.0384, 0.4732], ["N", 0.2382, 0.1982, 0.8356], ["O", 0.9461, 0.5157, 0.8216], ["O", 0.1767, 0.6291, 0.7514], ["B", 0.7544, 0.0873, 0.8711], ["B", 0.1352, 0.1943, 0.807], ["O", 0.8328, 0.3553, 0.7365], ["B", 0.2612, 0.5822, 0.7391], ["O", 0.4833, 0.4221, 0.456], ["B", 0.1363, 0.181, 0.2295], ["B", 0.763, 0.1399, 0.4028], ["O", 0.4307, 0.897, 0.6784], ["O", 0.2613, 0.2573, 0.2109], ["O", 0.6348, 0.2447, 0.3392], ["B", 0.3854, 0.3488, 0.4238], ["B", 0.9976, 0.36, 0.3935], ["Hf", 0.0608, 0.9947, 0.3154], ["O", 0.9942, 0.4518, 0.508], ["B", 0.8874, 0.6811, 0.3424], ["N", 0.0876, 0.8143, 0.2478], ["O", 0.6283, 0.5157, 0.5177], ["O", 0.7691, 0.3688, 0.8851], ["O", 0.3612, 0.9264, 0.752], ["Hf", 0.0275, 0.6839, 0.4949], ["O", 0.5642, 0.1046, 0.7168], ["Hf", 0.199, 0.5462, 0.3252], ["O", 0.8117, 0.0779, 0.4314], ["B", 0.7563, 0.1479, 0.537], ["B", 0.4971, 0.4598, 0.5015], ["B", 0.8042, 0.0088, 0.3055], ["B", 0.0435, 0.0534, 0.5895], ["Hf", 0.9451, 0.3692, 0.8679], ["O", 0.9462, 0.5713, 0.4375], ["N", 0.4041, 0.0797, 0.3632], ["O", 0.9041, 0.2679, 0.8024], ["O", 0.7642, 0.5774, 0.3318], ["B", 0.3273, 0.9348, 0.7968], ["O", 0.1938, 0.2959, 0.7726], ["B", 0.4688, 0.6533, 0.2522], ["O", 0.0714, 0.2257, 0.7005], ["O", 0.2066, 0.4568, 0.7186], ["B", 0.4843, 0.6158, 0.7596], ["N", 0.9921, 0.1047, 0.8124], ["B", 0.0936, 0.3454, 0.2682], ["O", 0.7043, 0.1156, 0.581], ["O", 0.1368, 0.687, 0.5507], ["N", 0.0911, 0.0417, 0.2418], ["B", 0.4579, 0.9808, 0.7171], ["O", 0.719, 0.8736, 0.3018], ["B", 0.1873, 0.9571, 0.6141], ["B", 0.8153, 0.2983, 0.7782], ["O", 0.8725, 0.1848, 0.8917], ["O", 0.195, 0.8042, 0.4625], ["O", 0.0307, 0.3641, 0.6065], ["O", 0.1126, 0.3488, 0.3691], ["O", 0.1274, 0.476, 0.8887], ["O", 0.7965, 0.0691, 0.515], ["N", 0.237, 0.9224, 0.6565], ["O", 0.2267, 0.4346, 0.277], ["O", 0.6906, 0.2677, 0.8], ["O", 0.4492, 0.676, 0.2071], ["O", 0.8226, 0.075, 0.7504], ["Hf", 0.7591, 0.5042, 0.8355], ["O", 0.1768, 0.6902, 0.294], ["O", 0.9155, 0.9095, 0.698], ["N", 0.055, 0.3566, 0.4414], ["Hf", 0.5849, 0.2014, 0.8685], ["N", 0.6189, 0.0781, 0.3953], ["O", 0.4039, 0.6937, 0.2853], ["B", 0.7034, 0.4796, 0.5433], ["B", 0.1525, 0.3243, 0.7298], ["O", 0.5523, 0.6486, 0.3716], ["O", 0.4451, 0.5288, 0.7958], ["O", 0.6103, 0.6612, 0.7387], ["B", 0.2188, 0.7943, 0.5756], ["B", 0.6979, 0.6132, 0.7424], ["B", 0.5283, 0.94, 0.4127], ["O", 0.5381, 0.8355, 0.3952], ["O", 0.768, 0.2645, 0.5175], ["O", 0.6739, 0.4987, 0.7675], ["O", 0.1996, 0.4508, 0.5085], ["Hf", 0.8886, 0.0665, 0.6908], ["O", 0.1955, 0.3178, 0.5727], ["O", 0.8194, 0.6751, 0.7193], ["O", 0.7299, 0.9805, 0.6431], ["B", 0.1581, 0.7952, 0.2854], ["O", 0.1239, 0.03, 0.6189], ["Hf", 0.4115, 0.3432, 0.8017], ["Hf", 0.0606, 0.6874, 0.7821], ["O", 0.2706, 0.8366, 0.3848], ["O", 0.9342, 0.0587, 0.3224], ["B", 0.2636, 0.4056, 0.5366], ["B", 0.3334, 0.8704, 0.6475], ["B", 0.8647, 0.11, 0.7972], ["O", 0.26, 0.334, 0.43], ["B", 0.0804, 0.4147, 0.4861], ["B", 0.1559, 0.8787, 0.6947], ["O", 0.9966, 0.9983, 0.5478], ["Hf", 0.7961, 0.2773, 0.3017], ["H", 0.3728, 0.7487, 0.2701], ["H", 0.5076, 0.6635, 0.1857], ["H", 0.2903, 0.3524, 0.2114], ["H", 0.7747, 0.3625, 0.2125], ["H", 0.3921, 0.209, 0.9165], ["H", 0.2017, 0.5076, 0.9101], ["H", 0.2133, 0.1366, 0.8636], ["H", 0.35, 0.0337, 0.8534]]}, "definitions": "The barrier for holes is the channel's valence edge less the insulator's, and that for electrons is the insulator's conduction edge less the channel's. By our own rule, the glass's valence edge passes over one filled level for every 20 anions, which in oxides usually puts it 0.2 to 0.7 eV under the highest, and with nitrogen can put it further. Its conduction edge passes over up to as many empty levels that are spread over fewer than ten atoms.", "run_times": ["r²SCAN and HSE06 on the channel in our DFT code, 2 runs (3 to 12 atoms): 24 to 45 s each on 16 vCPUs (AMD EPYC, Intel Xeon).", "melt, quench and vibrations of the glass with PET-MAD, 6 runs (126 atoms): 2,631 to 3,437 s each on 4 vCPUs (AMD EPYC).", "r²SCAN relaxation of the glass in our DFT code, 6 runs (126 atoms): 269 to 983 s each on 16 vCPUs (AMD EPYC, Intel Xeon).", "levels of the glass in our DFT code, once with HSE06 and twice with dielectric-dependent PBE0, 6 runs (126 atoms): 377 to 813 s each on 16 vCPUs (AMD EPYC, Intel Xeon).", "melt and quench of the film with PET-MAD, 16 runs (163 atoms): 1,675 to 3,183 s each on 4 vCPUs (AMD EPYC, Intel Xeon).", "relaxation of the sheet on the film with PET-MAD and D3, 16 runs (199 atoms): 659 to 969 s each on 4 vCPUs (AMD EPYC).", "r²SCAN+rVV10 relaxation of the stack in our DFT code, 15 runs (199 atoms): 101 to 188 s each on 16 vCPUs (AMD EPYC).", "r²SCAN+rVV10 relaxation of the stack in our DFT code, with no result as it stopped with an error, 2 runs: 272 to 285 s each on 16 vCPUs (AMD EPYC)."]}